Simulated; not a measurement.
{"formula": "RbPmMgBr6", "space_group": "P-31c", "property": "relaxed structure and formation energy", "method": {"name": "r²SCAN+rVV10", "program": "our DFT code"}, "notes": ["A learned potential took the relaxation's first steps, and DFT finished it. No distortion of lower symmetry was looked for, except any that an order of spins or orbitals brings, so the crystal may be unstable against one.", "The hull is built from a list of measured and predicted phases of these elements, in the same method. Most of those were relaxed by a learned potential and then loosely by DFT, which in a few left the potential's cell as it was.", "The density takes Pm's mass number as 145.", "Our list of phases has no other structure of this formula, so none was compared.", "Pm is calculated as trivalent, with its 4f electrons held in the core, so their moment and levels are left out. Its PAW file is pslibrary's, regenerated with an added f projector that was set by agreement with VASP.", "Holding 4f in the core leaves false steps in formation energy from one lanthanide to the next. The energy above the hull mostly cancels these steps. A frozen 4f shell overstates the lanthanides' contraction. In our r²SCAN tests against measured cells, insulators' volumes were typically 2% too large with Pr or Nd and 1 to 2% too small with Dy to Tm, against 0.5% too large with Y, La or Lu.", "Promethium has no stable isotope, so this crystal is radioactive.", "The gap in r²SCAN+rVV10 is usually too narrow, but the 4f levels that are left out, above all Pr's and Tb's, can really lie inside a wide gap, and make the real one narrower still."], "structure": {"cell": {"a": 7.215, "c": 14.401}, "sites": [["Rb", "2b", 0, 0, 0], ["Pm", "2c", "1/3", "2/3", 0.25], ["Mg", "2d", "2/3", "1/3", 0.25], ["Br", "12i", 0.0196, 0.3845, 0.639]], "relaxed_in": "r²SCAN+rVV10", "before_relaxation": {"source": "a calculated one from the Alexandria database", "space_group": "P-31c", "cell": {"a": 7.295, "c": 15.275}, "sites": [["Rb", "2b", 0, 0, 0], ["Pm", "2c", "1/3", "2/3", 0.25], ["Mg", "2d", "2/3", "1/3", 0.25], ["Br", "12i", 0.0181, 0.3836, 0.6447]]}}, "values": {"formation_energy_eV_per_atom": -1.95, "energy_above_hull_meV_per_atom": 53, "band_gap_eV": 4.67, "gap_is_direct": true, "least_direct_gap_eV": 4.67, "density_g_per_cm3": 3.76, "volume_Å3_per_atom": 36.06, "magnetic_order_without_4f_moments": "none", "dimensions_of_bonding": 3, "is_polar": false, "nearest_neighbours_Å": {"Mg–Br": 2.69, "Pm–Br": 2.87, "Rb–Br": 3.37}, "neighbours": {"Rb": "6 Br at 3.37 Å [RbBr₆ octahedron]", "Pm": "6 Br at 2.87 Å [PmBr₆ octahedron, angles 80 to 98°]", "Mg": "6 Br at 2.69 Å [MgBr₆ octahedron, angles 86 to 98°]", "Br": "1 Mg at 2.69 Å, 1 Pm at 2.87 Å and 1 Rb at 3.37 Å"}, "lowest_mixture_of_other_formulas": [{"formula": "Rb2PmBr5", "space_group": "Pnma", "share_of_atoms": 0.444, "formation_energy_eV_per_atom": -2.14, "structure_is_by_analogy": true}, {"formula": "MgBr2", "space_group": "P-3m1", "share_of_atoms": 0.333, "formation_energy_eV_per_atom": -1.71, "structure_is_from": "the Materials Project"}, {"formula": "PmBr3", "space_group": "Cmcm", "share_of_atoms": 0.222, "formation_energy_eV_per_atom": -2.172, "structure_is_by_analogy": true}], "energy_above_that_mixture_meV_per_atom": 53}, "notes_on_the_results": {"notes": ["Through its 6 Br, Pm shares edges with 3 Mg. Through its 6 Br, Mg shares edges with 3 Pm. That count leaves out Rb.", "The formation energy is relative to bcc Rb, double hcp Pm, hcp Mg and solid Br₂.", "No moments survive from a start with parallel spins.", "The band gap is direct, at Γ."], "on_the_method": {"known_error": "On compounds with a large volume per atom in our tests, it missed measured formation enthalpies by 0.06 eV per atom and volumes by 1.7% on average. Its competing phases and elements may have used any of our builds. Put on one zero, their energies agreed within 0.13 meV per atom in nine of ten, but about one magnetic run in fifty ended in another state."}}, "run_times": {"relaxation_and_ground_state": ["The learned potential PET-OMat, first guess at the structure, which DFT may not use (18 atoms): 11 s on 4 vCPUs (AMD EPYC).", "Our DFT code, r²SCAN+rVV10 single point (18 atoms, 32 k-points, spin-polarised): 5 s on 16 vCPUs (AMD EPYC).", "Our DFT code, r²SCAN+rVV10 relaxation, 2 runs (18 atoms): 8 s (75 k-points, 2 steps) and 10 s (32 k-points, 8 steps) on 16 vCPUs.", "Our DFT code, r²SCAN+rVV10 single point with band energies, 2 runs (18 atoms, 32 k-points): 9 s (bands at 9 k-points) and 16 s (bands at 29 k-points) on 16 vCPUs (Intel Xeon).", "Together these used 14 vCPU-minutes."]}}